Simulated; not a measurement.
{"step": "HF* + O* → OH* + F*", "face": "Ir(100)", "about": "Part of a network of reactions for the thermal atomic layer deposition of Ir on itself. The slab was cut from the crystal at rev-vdW-DF2's lattice (a = 3.859 Å), and is 7.7 Å thick, with its lowest 60% of atoms held. In rev-vdW-DF2 its surface energy is 22% above that of the lowest face that was tried, (111). In rev-vdW-DF2's tests of this slab with Cl, CO and an adatom, a finer k-mesh than the energies' moved an energy of adsorption by up to 0.009 eV (0.5%), a wider cell (where the site was the same) by 0.02 eV (0.9%), and more held layers by 0.06 eV (3.3%), where the percentages are of those energies' mean size. This face is as it was cut. A real clean Ir(100) takes on a denser, nearly hexagonal top layer, which many adsorbates undo, and which wasn't calculated.", "method": "Plane-wave PAW DFT in our DFT code. rev-vdW-DF2 made the structures and vibrations, from starts that learned potentials proposed, and r²SCAN+rVV10, optB88-vdW and RPBE are single points on those structures. optB88-vdW is close kin to rev-vdW-DF2, so their agreement shows little, and RPBE has no dispersion, so it binds large fragments too weakly. A star marks what is adsorbed. Each fragment is alone in its cell on a clean face, where a film that grows is crowded and rough. Energies are electronic, with no zero-point energy unless they say so. The slab is Ir80, with its lowest 48 atoms held, in a cell of 1.19 nm² by 25 Å, with a dipole correction. Its k-mesh is 2×2 shifted for structures and 3×3 shifted for energies, which are extrapolated from a Gaussian smearing of 0.2 eV. Each energy had a search for lower electronic states. rev-vdW-DF2's also tested for a magnet, and the other methods have spin only where it found one. Wavenumbers are with the slab held still, so by the reduced mass the stretch of a bond to one of its atoms is too low, by up to about half where that atom is much the lighter. Reactants and products are each at their lowest found, and apart, from runs that aren't among those timed here. Atoms count as bonded within 1.22 times the sum of their covalent radii plus 0.1 Å, and hollows of different stacking aren't told apart.", "search": "The learned potential PET-MAD began 18 scans and 40 guesses with the bonds half made, and refined the lowest, which it also tried at 24 other places. Another learned potential climbed from 32 copies of the lowest tops. DFT tried 4 of the lowest paths, and a lower one may exist. Moves between sites and conformers are taken to be faster than the step. One calculator jumped between all these structures, which is the likely cause of any warning on its trajectory's energy.", "known_errors": ["Against 15 barriers of small molecules on Ru, Rh, Ir and NiAl, derived from measurements (three are those of functionals that match molecular beams, one of them RPBE), the mean absolute error was 0.41 eV (46% of the mean size) in rev-vdW-DF2, 0.50 (55%) in r²SCAN+rVV10, 0.35 (39%) in optB88-vdW and 0.16 (18%) in RPBE. On average rev-vdW-DF2 put the 7 from the gas 0.56 eV (77%) too low, the 5 splittings on the surface 0.29 eV (31%) too low and the 3 recombinations 0.28 eV (22%) too high. In rev-vdW-DF2, 29 differences between them of over 0.2 eV (0.87 on average) were 58% off, and 86% had the right sign. So rev-vdW-DF2 missed our pass mark (0.2 eV and 25%, with differences under 50% off and 85% right in sign). RPBE met it. Trends between faces are barely tested. No measured case had a halogen, a precursor or a large ligand, or was on Mo or a silicide.", "A random 162 steps were searched again on PET-MAD alone, about three times as hard and from another seed. In rev-vdW-DF2 its top was over 0.1 eV lower (about 14% of a typical barrier) in 24, and that much higher in 11. Only 10 of the lower ones were converged saddles that lead to the products, and those were at most 0.5 eV lower.", "As a test of the program alone, VASP made r²SCAN+rVV10 single points on the same structures for 1099 steps of smaller fragments without spin. Its barriers differed from our DFT code's by a mean 0.004 eV (0.6% of their mean size), and by at most 0.03."], "outcome": "In DFT a rough band between a minimum of the reactants and one of the products showed no saddle above both, so the top is the highest minimum on it.", "top_above_the_reactants_eV": {"rev-vdW-DF2": -0.08, "r²SCAN+rVV10": -0.04, "optB88-vdW": -0.09, "RPBE": -0.12, "range": "0.08 eV, of values near zero (0.05 eV without RPBE)"}, "reaction_energy_eV": {"rev-vdW-DF2": -0.49, "r²SCAN+rVV10": -0.72, "optB88-vdW": -0.51, "RPBE": -0.22, "range": "0.50 eV, 103% of their mean size (0.23 eV without RPBE)", "signs": "agree"}, "rates": {"about": "By transition-state theory, at kT/h over the highest in free energy of the top and the two sides, with no tunnelling, diffusion or count of equivalent paths. Where two fragments meet, a constant is per site, and is to be multiplied by both coverages. The adsorbate's atoms vibrate harmonically on a rigid slab, with imaginary modes and those under 50 cm⁻¹ raised to that, which understates the entropy of what is loosely bound.", "°C": [200, 300, 400], "forward": {"rev-vdW-DF2_zero_point_change_to_the_top_eV": 0.06, "rev-vdW-DF2_prefactor_over_the_top_at_300_°C_per_s": "6.0e+11", "log10_rate_constant_per_s": {"rev-vdW-DF2": [12.0, 12.0, 11.9], "r²SCAN+rVV10": [11.5, 11.6, 11.6], "optB88-vdW": [12.1, 12.0, 12.0], "RPBE": [12.0, 11.7, 11.5], "range": [0.6, 0.4, 0.5], "range_without_RPBE": [0.6, 0.4, 0.4]}}, "backward": {"rev-vdW-DF2_zero_point_change_to_the_top_eV": -0.04, "rev-vdW-DF2_prefactor_over_the_top_at_300_°C_per_s": "1.9e+14", "log10_rate_constant_per_s": {"rev-vdW-DF2": [10.2, 11.0, 11.6], "r²SCAN+rVV10": [7.2, 8.5, 9.5], "optB88-vdW": [10.1, 10.9, 11.5], "RPBE": [13.0, 13.1, 13.1], "range": [5.8, 4.6, 3.6], "range_without_RPBE": [3.0, 2.5, 2.1]}}}, "in_rev-vdW-DF2": {"apart": {"HF*": "no bond to the slab", "O*": "O to 2 Ir", "F*": "F to 2 Ir", "OH*": "O to 2 Ir"}, "along_the_path": {"before": {"eV_against_the_top_on_the_structures_mesh": 0.0, "parting_F1–H2_Å": 0.95, "forming_H2–O3_Å": 1.73, "bonded": "O to 2 Ir"}, "top": {"eV_against_the_top_on_the_structures_mesh": 0.0, "parting_F1–H2_Å": 0.95, "forming_H2–O3_Å": 1.73, "bonded": "O to 2 Ir"}, "after": {"eV_against_the_top_on_the_structures_mesh": -0.67, "parting_F1–H2_Å": 1.7, "forming_H2–O3_Å": 0.99, "bonded": "F to 2 Ir; O to 2 Ir"}}, "at_the_top": {"bonds_to_the_slab_Å": {"O3–Ir(s)": [1.94, 1.94]}, "own_bonds_Å": {"F1–H2": 0.95}, "bader_charge_e": -0.83, "bader_charges_e": {"F1": -0.73, "H2": 0.7, "O3": -0.8}, "work_function_eV": {"clean": 5.81, "with_it": 6.63}, "d_band_centre_of_the_bonded_atoms_when_clean_eV": -2.02, "largest_move_of_a_slab_atom_Å": 0.14, "wavenumbers_cm-1": "18i 13 140 158 427 534 553 603 3582", "structure_Å": "F1 0.00 0.00 4.04; H2 -0.15 0.04 3.11; O3 -0.33 0.10 1.39; Ir(s) -1.78 0.11 0.11; Ir(s) 1.11 0.11 0.11"}}, "notes": ["In rev-vdW-DF2, r²SCAN+rVV10, optB88-vdW, RPBE the top lies below the reactants or the products, so the barrier is only the rise to the higher of those."], "notes_on_the_results": {"doubts": ["The minimum just after the top lies 0.27 eV below the products apart, so the way back from there is that much higher."]}, "run_times": ["a search for a fragment's poses with the learned potential PET-MAD (82 atoms): 173 s on 16 vCPUs (AMD EPYC).", "a search for a step's saddles with the learned potential PET-MAD (83 atoms): 2,013 s on 16 vCPUs (Intel Xeon).", "rev-vdW-DF2 search for a saddle and its ends in our DFT code, with the learned potential PET-MAD choosing the steps, 2 runs (83 atoms): 1,208 to 2,402 s each on 16 vCPUs (AMD EPYC, Intel Xeon).", "rev-vdW-DF2 relaxation of a slab in our DFT code (80 atoms): 58 s on 16 vCPUs (Intel Xeon).", "rev-vdW-DF2 single point on a slab in our DFT code, with a search for lower electronic states, 3 runs (80 to 83 atoms): 29 to 903 s each on 16 vCPUs (AMD EPYC, Intel Xeon).", "r²SCAN+rVV10 single point on a slab in our DFT code, with a search for lower electronic states, 2 runs (80 to 83 atoms): 193 to 479 s each on 16 vCPUs (AMD EPYC, Intel Xeon).", "optB88-vdW single point on a slab in our DFT code, with a search for lower electronic states, 2 runs (80 to 83 atoms): 49 to 62 s each on 16 vCPUs (AMD EPYC, Intel Xeon).", "RPBE single point on a slab in our DFT code, with a search for lower electronic states, 2 runs (80 to 83 atoms): 56 to 73 s each on 16 vCPUs (AMD EPYC).", "searches for saddles and their ends with a learned potential, and not DFT (83 atoms): 41 s on one shared H100.", "rev-vdW-DF2 force constants of an adsorbate by finite differences in our DFT code (83 atoms): 523 s on 16 vCPUs (AMD EPYC)."]}